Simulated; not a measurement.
{"formula": "Nb3Al", "space_group": "Pm-3n", "property": "the formation energy and the cohesive energy", "method": {"name": "the RPA on formation and cohesion, starting from the crystal as relaxed in r²SCAN", "program": "VASP 6.6.1", "as_run": ["VASP calculated the energy by the RPA, with exact exchange, on r²SCAN's orbitals, for the structure that r²SCAN relaxed, and moved no atom."], "by_quantity": ["formation energy, cohesive energy: RPA"], "in_general": "Exact exchange plus correlation in the random-phase approximation (RPA), on r²SCAN's orbitals, for the relaxed crystal, its elements and most free atoms, without vibrations. It takes metals and magnets. In our tests it missed 41 measured formation enthalpies by 0.05 eV per atom on average, and r²SCAN by 0.07. Twelve light insulators' cohesive energies were 0.1 to 0.4 eV per atom below the measurements in Goldzak et al. (2022). VASP gives the exchange and correlation energies. In a second check, our DFT code repeats them for the crystal and most elements, but no free atom. Our own scripts combine and extrapolate runs with several cutoffs, k-meshes, boxes and frozen cores.", "caveats": ["The error is judged from the changes with the k-mesh and from tests against a second program. The cohesive energy's error also has an allowance for the free atoms, which is largest, and partly a guess, for an open d shell. Both errors leave out the RPA's own error.", "The RPA's orbitals, r²SCAN's and not PBEsol's, were chosen here partly because they matched measured energies and volumes slightly better, in tests that may have included this crystal."]}, "notes": ["VASP calculated the energy by the RPA, with exact exchange, on r²SCAN's orbitals, for the structure that r²SCAN relaxed, and moved no atom.", "The exact exchange has a correction for the frozen outer core of Al, from separate runs with and without those shells in the valence.", "The error is judged from the changes with the k-mesh and from tests against a second program. The cohesive energy's error also has an allowance for the free atoms, which is largest, and partly a guess, for an open d shell. Both errors leave out the RPA's own error. Between two forms of one formula the elements cancel, which usually leaves an error of 0.01 to 0.025 eV per atom. The calculations went as far as 64 k-points for Nb₃Al, with reduced cutoffs on the finest mesh."], "values": {"formation_energy_by_the_RPA_in_eV_per_atom": -0.19, "cohesive_energy_by_the_RPA_in_eV_per_atom": 6.22}, "structure": {"cell": {"a": 5.184}, "sites": [["Nb", "6c", 0.25, 0, 0.5], ["Al", "2a", 0, 0, 0]], "relaxed_in": "r²SCAN", "starting_structure": "a calculated one from the Materials Project"}, "notes_on_the_results": {"notes": ["Formation energy by the RPA: −0.19 ± 0.03 eV per atom, from bcc Nb (space group Im-3m) and fcc Al (space group Fm-3m), whose energies were found beforehand. Solid Nb and Al are as r²SCAN+rVV10 relaxed them.", "r²SCAN itself gives a formation energy of −0.224 eV per atom.", "Cohesive energy by the RPA: 6.22 ± 0.20 eV per atom, from free atoms, without zero-point motion. For comparison, it gives 7.0 ± 0.3 for bcc Nb and 3.22 for fcc Al, in eV per atom.", "r²SCAN itself gives a cohesive energy of 5.95 eV per atom."], "on_the_method": {"uncertainty_of_the_calculation": {"formation energy": "0.03 eV per atom", "cohesive energy": "0.2 eV per atom"}}}, "run_times": {"this_calculation": ["Choice of k-meshes: 1 s on 4 vCPUs (AMD EPYC).", "VASP, r²SCAN ground state (8 atoms, 12×12×12 k-mesh): 2.7 min on 16 vCPUs (AMD EPYC).", "VASP, RPA@r²SCAN total energy with its ground state (8 atoms, 2×2×2 k-mesh, 460 eV cutoff, all bands, 307 eV response cutoff): 18 min on 32 vCPUs (AMD EPYC).", "VASP, EXX@r²SCAN energy with its ground state, 2 runs (8 atoms, 2×2×2 k-mesh): 30 to 58 s each on 16 vCPUs (AMD EPYC).", "VASP, RPA@r²SCAN total energy at reduced cutoffs with its ground state, 2 runs (8 atoms, 380 eV cutoff, bands to 208 eV, 142 eV response cutoff): 3.0 min (2×2×2 k-mesh) and 7.4 min (3×3×3 k-mesh) on 16 vCPUs.", "VASP, RPA@r²SCAN total energy at reduced cutoffs with its ground state (8 atoms, 4×4×4 k-mesh, 380 eV cutoff, bands to 208 eV, 142 eV response cutoff): 23 min on 32 vCPUs (AMD EPYC).", "Together these used 26 vCPU-hours."]}}